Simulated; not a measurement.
{"formula": "C18H17ClN2O2", "space_group": "P-1", "property": "band gap", "method": {"name": "HSE06, without phonons or spin–orbit coupling, but for the values that name the coupling", "program": "dft", "known_error": ""}, "notes": ["HSE06's band edges were sought on its k-mesh, at points where the ground state's bands lie at or near their edges, and where its own levels pointed to a narrower gap. So a place that symmetry doesn't fix is usually taken from those bands, and is only rough.", "Coordinates of k are in the reciprocal axes of the conventional cell."], "caution": "The crystal's structure or ground state is in some doubt; see the notes after the results.", "structure": {"cell": {"a": 7.471, "b": 9.795, "c": 11.085, "alpha": 109.17, "beta": 99.77, "gamma": 96.19}, "sites": [["C", "2i", 0.0859, 0.3281, 0.4813], ["C", "2i", 0.0978, 0.3482, 0.2654], ["C", "2i", 0.1201, 1.0241, 0.374], ["C", "2i", 0.1203, 0.116, 0.2986], ["C", "2i", 0.1393, 0.8791, 0.3213], ["C", "2i", 0.1337, 0.0511, 0.1664], ["C", "2i", 0.1591, 0.8168, 0.1922], ["C", "2i", 0.1531, 0.9066, 0.1161], ["C", "2i", 0.1876, 0.6673, 0.1427], ["C", "2i", 0.2841, 0.3924, 0.891], ["C", "2i", 0.3115, 0.2451, 0.8857], ["C", "2i", 0.3588, 0.9323, 0.8484], ["C", "2i", 0.3483, 0.1505, 0.778], ["C", "2i", 0.377, 0.7866, 0.8207], ["C", "2i", 0.3719, 0.9998, 0.7559], ["C", "2i", 0.4083, 0.7039, 0.6996], ["C", "2i", 0.4052, 0.9173, 0.6349], ["C", "2i", 0.4221, 0.7716, 0.6087], ["H", "2i", -0.0221, 0.3051, 0.1836], ["H", "2i", 0.0598, 0.6876, 0.5132], ["H", "2i", 0.139, 0.4453, 0.5151], ["H", "2i", 0.1053, 0.067, 0.4743], ["H", "2i", 0.084, 0.4585, 0.3235], ["H", "2i", 0.1395, 0.8116, 0.3817], ["H", "2i", 0.1296, 0.1158, 0.1038], ["H", "2i", 0.1641, 0.2856, 0.5487], ["H", "2i", 0.1844, 0.6032, 0.2065], ["H", "2i", 0.1643, 0.86, 0.0151], ["H", "2i", 0.2223, 0.3554, 0.2265], ["H", "2i", 0.2982, 0.2173, 0.971], ["H", "2i", 0.3335, 0.9949, 0.9426], ["H", "2i", 0.3628, 0.7328, 0.8909], ["H", "2i", 0.3607, 0.1898, 0.6981], ["H", "2i", 0.4191, 0.5894, 0.6774], ["H", "2i", 0.415, 0.9671, 0.5618], ["O", "2i", 0.2492, 0.4651, 1.0103], ["O", "2i", 0.2889, 0.4434, 0.8055], ["N", "2i", 0.1094, 0.2606, 0.3489], ["N", "2i", 0.2206, 0.6107, 0.0281], ["Cl", "2i", 0.4561, 0.6707, 0.4551]], "relaxed_in": "r²SCAN+rVV10", "starting_structure": "a measured one from the Crystallography Open Database"}, "values": {"band_gap_eV": 2.57, "gap_type": "indirect", "valence_top_at": "zone-boundary point k = (0.5, 0, −0.5)", "conduction_bottom_at": "near k = (0.37, 0.22, −0.25)", "least_direct_gap_eV": 2.6, "least_direct_gap_at": "near k = (0.2, 0.11, −0.19)", "band_gap_with_spin_orbit_eV": 2.57}, "ground_state": {"method": "r²SCAN+rVV10", "program": "dft", "energy_above_hull_meV_per_atom": 272, "band_gap_eV": 1.89, "magnetic_order": "none"}, "notes_on_the_results": {"notes": ["At their nearest, the two edges' k-points lie 0.25 Å⁻¹ apart.", "Spin–orbit coupling doesn't change the gap in r²SCAN on this structure, and so is taken not to change HSE06's.", "The remaining notes are on the crystal's structure and ground state.", "Its volume ends 8% smaller and its cell's a ends 8% shorter than in the measured structure from which it began. The calculation leaves out thermal and zero-point expansion."]}, "run_times": {"this_property": ["HSE06 single point with band energies (80 atoms, 12 k-points, bands at 8 k-points): 1.7 min on 32 vCPUs (Intel Xeon).", "r²SCAN single point, 2 runs (80 atoms): 8 s (18 k-points) and 15 s (60 k-points) on 16 vCPUs (AMD EPYC).", "r²SCAN single point with band energies, 3 runs (80 atoms, 18 k-points): from 16 s (bands at 15 k-points) to 50 s (bands at 66 k-points) on 16 vCPUs, summing to 83 s.", "r²SCAN+SOC single point with band energies (80 atoms, 18 k-points, with a search for the band edges over many further k-points): 59 s on 16 vCPUs (Intel Xeon).", "Together these used 98 vCPU-minutes.", "Of these, the runs added for a study of the band edges with spin–orbit coupling (methods run: r²SCAN, r²SCAN+SOC) used 44 vCPU-minutes.", "A calculation may also rest on runs that weren't added for it."]}}